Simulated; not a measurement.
{"material": "amorphous Si₆₇Al₃₃ oxynitride with 39% N", "nominal_atomic_percent": {"Al": 13.01, "N": 23.62, "O": 36.94, "Si": 26.42}, "how_its_cells_were_made": "The learned potential PET-MAD-S 1.6 cooled 6 melts of about 100 atoms (starting temperature 3700 to 4200 K) at 82 to 91 K/ps, with its pressure corrected to DFT's, to 45% of their starting temperature, and then to 300 K in a few ps. VASP, in r²SCAN+rVV10 without spin, then relaxed each glass's atoms and volume at 0 K. Springs kept the hot anions from pairing. So fast a quench leaves more disorder than a real glass has, and the composition may really crystallise or unmix.", "cell": "Number 4 of 6. One cell's values scatter about the glass's.", "atoms_in_the_cell": {"Al": 13, "N": 23, "O": 35, "Si": 25}, "structure": {"method": "A learned potential's quench, last relaxed in r²SCAN+rVV10 by our DFT code.", "cubic_cell_side_angstrom": 10.504, "positions_angstrom": {"Al": [[8.69, 0.12, 9.62], [0.21, 6.42, 3.71], [6.29, 1.98, 5.44], [9.28, 9.06, 5.38], [2.06, 4.0, 9.9], [1.69, 0.91, 10.02], [10.19, 2.91, 9.78], [0.82, 3.54, 2.53], [1.81, 3.02, 7.45], [8.22, 6.57, 5.38], [6.51, 9.12, 1.3], [4.4, 10.3, 9.67], [5.23, 3.9, 7.6]], "N": [[6.52, 1.41, 3.75], [8.81, 7.4, 9.15], [0.0, 10.41, 5.08], [2.66, 1.22, 1.15], [0.65, 1.73, 2.94], [8.79, 0.38, 2.9], [7.22, 4.02, 3.59], [10.16, 4.69, 3.42], [8.1, 9.85, 8.13], [9.84, 1.2, 0.07], [3.3, 7.54, 8.29], [2.27, 9.06, 6.22], [8.69, 4.85, 5.81], [1.75, 7.49, 3.8], [0.59, 4.07, 0.64], [4.72, 5.6, 7.69], [4.92, 9.13, 0.44], [4.83, 2.99, 2.26], [6.57, 6.56, 4.64], [6.44, 9.1, 3.12], [1.35, 2.45, 9.1], [7.37, 2.33, 1.17], [2.63, 10.19, 9.06]], "O": [[5.93, 3.77, 5.89], [3.64, 2.99, 7.15], [6.06, 3.49, 9.11], [2.41, 4.26, 2.63], [10.39, 6.05, 7.4], [2.51, 0.08, 3.93], [7.23, 1.63, 6.8], [9.18, 2.41, 4.65], [8.43, 7.84, 6.6], [5.06, 1.48, 10.5], [1.24, 9.56, 1.93], [4.32, 8.04, 4.73], [5.44, 0.03, 8.27], [2.55, 6.32, 6.0], [3.29, 2.81, 4.53], [4.59, 4.99, 4.03], [0.68, 8.44, 8.28], [7.21, 7.55, 0.94], [6.28, 7.73, 8.34], [9.49, 7.48, 4.47], [7.44, 1.39, 9.26], [4.85, 6.53, 10.29], [9.38, 3.88, 8.54], [0.54, 3.64, 6.48], [4.84, 1.05, 5.81], [2.19, 4.84, 8.29], [3.57, 3.59, 0.02], [2.73, 7.54, 1.09], [0.62, 6.4, 9.94], [4.96, 7.13, 2.35], [0.35, 6.88, 1.87], [2.11, 1.29, 6.25], [8.91, 5.57, 0.69], [7.81, 9.95, 5.2], [7.83, 10.16, 0.62]], "Si": [[9.93, 1.13, 3.97], [6.51, 2.7, 2.67], [1.66, 8.0, 2.2], [2.78, 7.74, 5.15], [7.77, 8.23, 8.03], [2.29, 8.91, 8.0], [6.89, 0.53, 7.88], [3.57, 1.95, 5.84], [5.6, 7.73, 3.75], [6.11, 4.92, 4.58], [8.19, 6.82, 0.06], [10.44, 7.06, 8.63], [8.87, 3.98, 4.32], [3.94, 2.34, 0.95], [1.82, 0.55, 2.5], [1.68, 10.41, 5.36], [9.82, 4.51, 7.08], [3.08, 6.0, 7.5], [7.28, 10.41, 3.76], [3.75, 3.81, 3.34], [4.89, 6.93, 8.71], [0.05, 5.65, 0.76], [8.6, 1.02, 1.35], [6.48, 2.36, 10.15], [4.35, 7.61, 0.92]]}}, "density": {"method": "The volume that VASP's r²SCAN+rVV10 gave after the learned potential's quench.", "known_error": "It was 4% from the measured density (root mean square) in 45 oxide glasses and dense films.", "g_per_cm3": 2.77}, "thermal_conductivity": {"method": "Calculated by the harmonic theory of Allen and Feldman, in r²SCAN+rVV10 without spin, by our plane-wave PAW DFT code. That relaxed the cell's atoms again at its volume, to 0.003 eV/Å, and found its force constants by perturbation theory, at 500 eV and Γ. They were interpolated to 4×4×4 wavevectors, with the long-ranged forces of the Born charges. A mode's diffusivity sums its couplings to the others by the heat flux, and we gave that sum's delta function a Gaussian's standard deviation of 1.7 meV, which is four spacings of the lower half of the modes. The modes have Bose–Einstein statistics, and the structure is frozen at every temperature. Anharmonicity, the long free paths of sound waves, any electrons' heat and a film's interfaces are left out.", "known_error": "It usually reads low, and it failed its check on films. For about 55 bulk oxide glasses at room temperature, it gave a median 0.8 of the measured value, and 0.65 to 1.1 for eight in ten. About a quarter of those were measured as diffusivities, which we multiplied by our own heat capacities. For 19 oxide and nitride films the median was 0.8 too, but that range was 0.5 to 1.6, and it predicted the changes between one laboratory's films no better than assuming none. In–Zn and In–Ga–Zn oxides read 0.45 to 0.75, and no oxide of Hf or Zr could be checked. Other temperatures are nearly unchecked, and the cold values can be much lower still, as Si₃N₄'s was at 100 K.", "at_300_k_w_per_m_k": 1.14, "along_x_y_and_z_at_300_k_w_per_m_k": [1.16, 1.09, 1.17], "by_temperature_w_per_m_k": {"100 K": 0.452, "150 K": 0.705, "200 K": 0.894, "250 K": 1.03, "300 K": 1.14, "400 K": 1.28, "500 K": 1.37, "600 K": 1.42}}, "dielectric_response": {"method": "Perturbation theory in r²SCAN+rVV10 by our DFT code, on a shifted 2×2×2 mesh, with the ions' part from the harmonic modes at Γ. One soft mode can dominate that part in a cell.", "known_error": "These weren't themselves checked against measurements. In 356 oxide cells both constants were a median 2% above those of a method in VASP, whose static constant erred by about 25% against measured oxides. That one was 1.6 to 1.8 times too high for five of nine films with much La or Zr, and only 0.4 to 0.6 of the four highest measured constants, those of Nb₂O₅, SrTa₂O₆, LaLuO₃ and a bismuth borate.", "electronic_dielectric_constant": 3.05, "static_dielectric_constant": 6.64, "mean_born_charges_e": {"Al": 2.67, "N": -2.2, "O": -1.84, "Si": 3.2}}, "run_times": ["r²SCAN+rVV10 relaxation, perturbation theory with a field and Allen–Feldman sums in our DFT code (96 atoms): 314 s on 16 vCPUs (AMD EPYC)."]}